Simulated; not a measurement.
{"formula": "LiInF4", "space_group": "Pbcn", "property": "orbital make-up of the electronic states", "method": {"name": "r²SCAN, with Löwdin's projections of the states", "program": "our DFT code", "known_error": "In our tests on 61 crystals, our DFT code and VASP agreed within 0.05 eV on a centre and 1 point on a share nine times in ten, but another choice of orbitals often changes a share by 10 to 60% of itself, and typically moves a centre by 0.1 eV, or by 0.3 for an early metal's d and 0.7 for a metal's p."}, "notes": ["Our DFT code projects the states on free atoms' orbitals, made orthogonal by Löwdin's method, and our own script averages over energy, so counts and shares are approximate.", "A shell's centre is the mean energy of the middle 80% of its filled states, over all its element's atoms, and its marks are the means around their 10% and 90% points. Its count includes its share of the bonds, so a formally empty shell has one too.", "What a shell has below the lowest energy that is counted, as in the 2s bands of N, O and F, is left out, so its count can be short.", "Energies are from the valence-band top, and states are counted down to −12 eV, or −17 for In 5s. A shell may have gaps between its marks, so its centre is a mean and needn't be a level. Weight in a distant band can pull a mark far out, and the centre too.", "The shares of the highest filled and the lowest empty state are means over any states that are degenerate with them. Those within 0.3 eV can differ, since a flatter band nearby can outweigh that state.", "The rest of the states lies in shells that aren't named, such as most elements' outer s, or in no orbital, as between the atoms. At the lowest empty state it is so large that the named shells are a poor description. Most metals' empty p shells aren't projected on, so their neighbours' counts and shares take in part of that weight.", "These states are calculated without spin–orbit coupling, which would split In 5p.", "The remaining notes are on the crystal's structure and ground state.", "The gap of a halide in r²SCAN is typically 25 to 35% too narrow, by our tests."], "values": {"filled_shells": {"In 5s": {"electrons_per_atom": 0.4, "centre_eV": -4.17, "lower_mark_eV": -4.8, "upper_mark_eV": -2.8}, "In 5p": {"electrons_per_atom": 0.5, "centre_eV": -2.53, "lower_mark_eV": -3.6, "upper_mark_eV": -1.4}, "F 2p": {"electrons_per_atom": 5.7, "centre_eV": -1.42, "lower_mark_eV": -3.3, "upper_mark_eV": -0.3}}, "shares_within_0.3_eV_of_the_valence_band_top_percent": {"F 2p": 99, "the rest": 1}, "shares_within_0.3_eV_of_the_conduction_band_bottom_percent": {"In 5s": 50, "F 2p": 12, "In 5p": 2, "the rest": 36}, "shares_of_the_highest_filled_state_percent": {"F 2p": 99, "the rest": 1}, "shares_of_the_lowest_empty_state_percent": {"In 5s": 50, "F 2p": 10, "the rest": 40}}, "structure": {"cell": {"a": 4.759, "b": 11.683, "c": 4.977}, "sites": [["Li", "4c", 0, 0.0551, 0.25], ["In", "4c", 0, 0.3322, 0.25], ["F", "8d", 0.2273, 0.1916, 0.0833], ["F", "8d", 0.2362, 0.0561, 0.5676]], "relaxed_in": "r²SCAN", "starting_structure": "a measured one from the Crystallography Open Database"}, "ground_state": {"method": "r²SCAN", "program": "our DFT code", "energy_above_hull_meV_per_atom": 0, "magnetic_order": "none"}, "run_times": {"this_property": ["Our DFT code, r²SCAN single point with density of states (24 atoms, 90 k-points, 660-point k-mesh for the density of states): 23 s on 16 vCPUs (AMD EPYC)."]}}